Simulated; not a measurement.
{"material": "amorphous SiO₂/largely crystalline HfO₂ with an oxide layer of 75% Ba and 25% B", "family": "dipole layers between amorphous silica and largely crystalline hafnia", "design": {"dopant": "B", "codopant": "Ba", "share": 75}, "added_cations_1e14_per_cm2": {"B": 1.81, "Ba": 5.44}, "method": "Learned potentials made this structure. NEP89 quenched the two films, and PET-MAD relaxed them, and then, with every mass set to 25 u, melted the middle of the stack at 5000 K, held it at 3200 K for 4.5 ps, cooled it to 1400 K in 9 ps and then to 100 K, and relaxed it. r²SCAN at 500 eV (PAW, Γ point, dipole correction) then relaxed it for up to 12 steps, towards 0.12 eV/Å. Atoms tagged 0 stayed where the potentials put them, and those tagged 2 moved as one body. The undoped stacks' and crystalline oxides' values were calculated beforehand in the DFT code, with the same PAW files. A threshold shift is the vacuum step of a blank, which is the same stack with a layer of HfO₂, less this stack's.", "check_against_measurements": "This method missed its check: for six elements, differences between mean shifts were 0.32 V off, where 0.25 was allowed and predicting no change gives 0.44. That supports a large change's direction, and not its size. The other quantities are unchecked. No measured shift was compared for B. No measured shift was compared for Ba.", "limits": "There is no silicon channel, gate metal or fixed charge, and the layer was put at the interface by hand. The potentials have no explicit long-range electrostatics. PET-MAD's energies favour large dipoles more than r²SCAN's do, so it probably exaggerates differences between layers. The slab's free faces can set its gap. The melt's height is fixed by an assumed volume for each oxide, which the added thickness mostly repeats.", "note": "This is one small glass. Its step scatters from glass to glass by 0.6 to 1.2 V, depending on the layer, so only the mean of many is a prediction. A state's shares are as the DFT code divides it among the atoms, and another division would give other shares.", "zero_of_the_shifts": "The blank only adds HfO₂ to HfO₂, which should shift nothing, yet its vacuum step lies 0.26 ± 0.05 V from that of the stack with no layer, for an unknown cause. So the zero of these shifts is unsure by about that much, and those from the blank were mostly more negative than the measured ones.", "threshold_shift_of_all_cells_V": {"mean": -1.201, "standard_error": 0.093, "cells": 127, "mean_from_the_stack_with_no_layer": -0.94}, "r2SCAN": {"vacuum_step_hafnia_less_silica_eV": 0.471, "slab_gap_eV": 3.301, "highest_filled_state_shares": {"O": 0.95, "Si": 0.0, "Hf": 0.04, "B": 0.0, "Ba": 0.01}, "lowest_empty_state_shares": {"O": 0.69, "Si": 0.26, "Hf": 0.0, "B": 0.0, "Ba": 0.04}, "threshold_shift_V": -1.894, "largest_force_left_eV_per_angstrom": 0.552, "dopants": {"B": {"effective_coordination_number": 2.87, "oxygen_bond_angstrom": 1.371, "share_of_its_oxygens_on_Si": 0.33, "share_of_its_oxygens_on_Hf": 0.33}, "Ba": {"effective_coordination_number": 5.75, "oxygen_bond_angstrom": 2.715, "share_of_its_oxygens_on_Si": 0.48, "share_of_its_oxygens_on_Hf": 0.55}}, "Si_O_Si_bridges": 43, "oxygens_on_one_Si": 10, "O_O_bonds": 0}, "structure_from_the_learned_potentials": {"cell_angstrom": [10.5, 10.5, 29.0], "elements": "O O Si O O O O O O Si Si O Si Si Si O O O Si O O O Si O O O Si Si O O Si O O O Si O Si O O Si O O O O O Si O Si O Si Si O O Si Si Si O O O O O Si O O O O Si Si O O O O Hf Hf O Hf O O Hf O Hf O O Hf Hf O Hf O Hf O O O O O O Hf O O O O O Hf O Hf O O Hf Hf O O Hf O O O O O O O O O Hf O O O O Hf O O Hf Hf Hf O O Hf O Hf Hf O O O O O Hf O B Ba O O O Ba Ba B O Ba O O O Ba O O Ba", "tags": "10000100011111010100010000011110100100011101110110011100100100010010101011121212111122212122221111112211112121212221212212112212111122222222112211111111111111111", "positions_angstrom": [[5.301, 4.264, 10.035], [2.27, 1.735, 8.234], [4.449, 5.534, 6.036], [8.019, 7.15, 5.044], [8.524, 3.012, 6.268], [0.536, 4.523, 10.349], [5.318, 6.712, 5.296], [0.569, 9.319, 8.484], [6.514, 10.289, 7.534], [2.784, 0.724, 9.414], [4.179, 5.203, 10.85], [5.865, 8.82, 9.643], [8.963, 1.765, 12.33], [4.154, 9.234, 13.369], [6.81, 8.898, 8.352], [2.313, 2.492, 12.292], [5.598, 1.404, 5.671], [8.319, 9.1, 8.982], [6.651, 0.181, 5.936], [6.735, 7.722, 7.242], [9.37, 0.597, 7.687], [5.068, 9.236, 14.728], [8.494, 4.187, 7.381], [1.124, 5.967, 8.159], [9.398, 8.479, 6.735], [2.342, 7.92, 7.013], [1.857, 1.486, 6.646], [9.578, 3.986, 10.032], [3.974, 1.346, 10.396], [4.538, 5.379, 14.917], [7.007, 3.842, 13.762], [7.057, 4.287, 8.081], [7.119, 4.992, 12.614], [2.818, 5.676, 5.942], [5.484, 4.293, 8.426], [5.481, 3.2, 13.702], [4.62, 2.615, 6.169], [8.17, 0.663, 5.499], [8.886, 5.684, 6.965], [5.753, 7.897, 11.018], [2.806, 8.436, 13.561], [7.219, 7.292, 11.306], [1.88, 10.378, 6.414], [4.725, 6.713, 10.765], [9.086, 2.724, 10.931], [1.425, 5.792, 9.781], [4.791, 5.529, 7.632], [4.163, 4.178, 13.88], [1.532, 0.658, 18.464], [1.972, 9.331, 7.648], [1.638, 6.504, 6.693], [8.003, 2.618, 13.388], [8.219, 0.468, 11.811], [8.052, 5.96, 11.714], [9.27, 1.555, 6.364], [6.573, 7.714, 5.622], [1.217, 7.117, 10.59], [0.367, 1.914, 6.087], [4.869, 4.063, 5.437], [10.387, 1.576, 13.034], [4.868, 2.918, 7.77], [9.285, 6.987, 6.082], [3.149, 9.836, 8.64], [8.506, 5.19, 10.351], [9.59, 3.572, 8.409], [6.321, 9.27, 5.149], [2.962, 1.172, 11.779], [9.541, 9.507, 7.991], [1.876, 0.363, 10.757], [3.066, 2.214, 5.849], [2.907, 5.11, 9.898], [0.346, 6.641, 5.691], [4.892, 0.042, 19.582], [8.295, 5.411, 19.518], [10.117, 1.196, 20.376], [3.158, 0.799, 22.419], [0.238, 3.43, 19.15], [8.407, 9.89, 21.94], [1.551, 1.99, 19.863], [6.656, 7.486, 23.953], [5.88, 5.682, 16.336], [9.3, 6.504, 12.576], [10.171, 5.804, 20.258], [1.553, 5.248, 19.4], [10.157, 6.046, 22.43], [3.153, 4.672, 23.904], [8.411, 3.382, 23.527], [1.176, 8.993, 16.902], [4.909, 8.633, 23.524], [4.701, 6.97, 17.439], [1.409, 7.162, 22.138], [4.906, 1.917, 22.133], [4.908, 7.165, 22.135], [3.155, 9.923, 23.887], [8.061, 7.285, 18.899], [8.127, 9.022, 19.865], [8.743, 5.094, 17.608], [0.505, 2.657, 15.691], [7.144, 3.469, 19.752], [7.336, 9.614, 15.417], [10.156, 7.485, 23.953], [3.158, 6.046, 22.43], [4.857, 0.763, 17.791], [8.366, 1.748, 19.516], [2.912, 3.536, 19.518], [5.392, 4.444, 17.863], [6.656, 6.049, 22.427], [10.166, 3.703, 17.232], [10.161, 2.232, 23.947], [6.681, 0.818, 20.349], [8.408, 8.636, 23.525], [7.179, 4.376, 15.26], [8.412, 4.641, 21.947], [1.412, 1.916, 22.128], [1.403, 9.888, 21.94], [2.021, 7.123, 18.792], [6.66, 9.928, 23.896], [3.438, 9.11, 19.342], [4.913, 9.889, 21.941], [10.162, 4.674, 23.904], [1.024, 3.075, 13.834], [3.157, 2.229, 23.953], [6.275, 5.878, 20.194], [3.29, 1.027, 20.401], [4.903, 4.638, 21.948], [4.907, 3.382, 23.528], [5.979, 8.743, 19.653], [6.658, 4.675, 23.898], [1.363, 9.056, 18.85], [5.116, 4.183, 19.789], [4.464, 7.4, 19.307], [1.188, 5.041, 17.426], [8.406, 7.165, 22.136], [10.159, 0.797, 22.42], [6.657, 2.235, 23.949], [1.408, 8.632, 23.525], [6.657, 0.8, 22.422], [3.16, 7.482, 23.956], [10.157, 9.926, 23.895], [8.409, 1.916, 22.134], [0.052, 6.959, 14.502], [8.739, 2.324, 17.672], [1.41, 3.381, 23.526], [1.408, 4.637, 21.945], [6.353, 8.743, 15.199], [9.12, 8.036, 16.577], [8.158, 10.418, 18.52], [5.199, 8.883, 12.143], [2.907, 3.461, 14.567], [0.52, 8.756, 12.23], [6.817, 1.406, 16.27], [10.154, 6.052, 13.617], [3.682, 0.303, 12.942], [2.663, 0.681, 16.298], [0.062, 4.742, 13.561], [6.549, 7.4, 15.463], [3.537, 5.824, 20.254], [6.652, 1.26, 10.164], [3.932, 4.796, 12.378], [10.104, 8.816, 19.641], [2.36, 6.871, 15.932]]}, "structure_after_r2SCAN": {"cell_angstrom": [10.5, 10.5, 29.0], "elements": "O O Si O O O O O O Si Si O Si Si Si O O O Si O O O Si O O O Si Si O O Si O O O Si O Si O O Si O O O O O Si O Si O Si Si O O Si Si Si O O O O O Si O O O O Si Si O O O O Hf Hf O Hf O O Hf O Hf O O Hf Hf O Hf O Hf O O O O O O Hf O O O O O Hf O Hf O O Hf Hf O O Hf O O O O O O O O O Hf O O O O Hf O O Hf Hf Hf O O Hf O Hf Hf O O O O O Hf O B Ba O O O Ba Ba B O Ba O O O Ba O O Ba", "tags": "10000100011111010100010000011110100100011101110110011100100100010010101011121212111122212122221111112211112121212221212212112212111122222222112211111111111111111", "positions_angstrom": [[5.344, 4.405, 10.03], [2.27, 1.735, 8.234], [4.449, 5.534, 6.036], [8.019, 7.15, 5.044], [8.524, 3.012, 6.268], [0.669, 4.427, 10.297], [5.318, 6.712, 5.296], [0.569, 9.319, 8.484], [6.514, 10.289, 7.534], [2.882, 0.764, 9.381], [4.196, 5.304, 10.805], [5.818, 8.85, 9.593], [9.277, 1.786, 12.287], [4.561, 9.481, 13.286], [6.81, 8.898, 8.352], [2.643, 2.57, 12.388], [5.598, 1.404, 5.671], [8.321, 9.085, 8.984], [6.651, 0.181, 5.936], [6.735, 7.722, 7.242], [9.37, 0.597, 7.687], [5.524, 9.502, 14.589], [8.494, 4.187, 7.381], [1.124, 5.967, 8.159], [9.398, 8.479, 6.735], [2.342, 7.92, 7.013], [1.857, 1.486, 6.646], [9.688, 3.946, 9.998], [4.106, 1.506, 10.209], [5.002, 5.654, 14.701], [7.169, 3.828, 13.595], [7.057, 4.287, 8.081], [7.274, 4.943, 12.426], [2.818, 5.676, 5.942], [5.484, 4.293, 8.426], [5.596, 3.301, 13.626], [4.62, 2.615, 6.169], [8.17, 0.663, 5.499], [8.886, 5.684, 6.965], [5.786, 7.874, 10.919], [3.124, 8.87, 13.449], [7.21, 7.157, 10.975], [1.88, 10.378, 6.414], [4.574, 6.875, 10.768], [9.219, 2.679, 10.878], [1.446, 5.784, 9.775], [4.791, 5.529, 7.632], [4.398, 4.431, 13.849], [1.666, 1.196, 18.019], [1.972, 9.331, 7.648], [1.638, 6.504, 6.693], [7.962, 2.449, 13.124], [8.916, 0.288, 11.851], [8.155, 5.986, 11.577], [9.27, 1.555, 6.364], [6.573, 7.714, 5.622], [1.177, 7.086, 10.598], [0.367, 1.914, 6.087], [4.869, 4.063, 5.437], [10.656, 1.921, 13.065], [4.868, 2.918, 7.77], [9.285, 6.987, 6.082], [3.149, 9.836, 8.64], [8.711, 5.213, 10.276], [9.59, 3.572, 8.409], [6.321, 9.27, 5.149], [3.272, 1.329, 11.703], [9.541, 9.507, 7.991], [2.112, 0.456, 10.828], [3.066, 2.214, 5.849], [2.949, 5.154, 9.839], [0.346, 6.641, 5.691], [4.963, 0.575, 19.218], [8.293, 5.974, 19.216], [10.174, 1.806, 19.939], [3.222, 1.482, 21.982], [0.224, 3.999, 18.642], [8.472, 10.574, 21.503], [1.57, 2.545, 19.385], [6.721, 8.169, 23.516], [6.391, 5.947, 16.192], [9.253, 6.76, 12.472], [10.217, 6.398, 19.833], [1.516, 5.848, 18.956], [10.222, 6.73, 21.993], [3.218, 5.356, 23.467], [8.475, 4.065, 23.089], [1.539, 9.51, 16.424], [4.973, 9.317, 23.087], [5.19, 7.408, 17.147], [1.473, 7.846, 21.701], [4.971, 2.601, 21.696], [4.972, 7.848, 21.698], [3.22, 10.606, 23.45], [8.195, 7.855, 18.565], [8.358, 9.594, 19.486], [8.401, 5.685, 17.182], [0.559, 3.189, 15.475], [7.21, 4.136, 19.424], [7.878, 9.775, 14.989], [10.22, 8.168, 23.516], [3.222, 6.729, 21.993], [4.939, 1.14, 17.364], [8.371, 2.397, 19.17], [2.885, 4.15, 19.06], [5.383, 4.832, 17.544], [6.721, 6.732, 21.99], [9.997, 4.3, 16.777], [10.226, 2.916, 23.51], [6.639, 1.574, 19.923], [8.472, 9.32, 23.088], [7.554, 4.378, 15.035], [8.477, 5.324, 21.51], [1.476, 2.6, 21.691], [1.468, 10.572, 21.503], [2.016, 7.61, 18.273], [6.724, 10.612, 23.459], [3.627, 9.516, 19.022], [4.978, 10.573, 21.504], [10.227, 5.358, 23.467], [1.257, 3.485, 13.696], [3.222, 2.912, 23.516], [6.334, 6.513, 19.802], [3.365, 1.653, 19.944], [4.968, 5.322, 21.51], [4.972, 4.065, 23.091], [6.219, 9.386, 19.383], [6.723, 5.359, 23.461], [1.613, 9.586, 18.378], [5.011, 4.717, 19.433], [4.892, 7.913, 18.988], [0.847, 5.781, 16.975], [8.471, 7.849, 21.699], [10.224, 1.481, 21.983], [6.722, 2.918, 23.512], [1.472, 9.316, 23.087], [6.722, 1.483, 21.984], [3.225, 8.166, 23.519], [10.222, 10.61, 23.458], [8.474, 2.6, 21.696], [0.384, 7.22, 14.103], [8.648, 2.928, 17.311], [1.475, 4.064, 23.089], [1.472, 5.32, 21.508], [6.853, 8.926, 14.9], [9.581, 8.22, 16.344], [8.21, 11.038, 18.208], [5.612, 8.944, 12.115], [3.077, 3.887, 14.595], [0.597, 8.982, 12.137], [7.063, 1.443, 15.989], [10.306, 6.322, 13.314], [4.35, 0.553, 12.669], [2.875, 1.197, 15.888], [0.157, 5.001, 13.194], [6.997, 7.59, 15.13], [3.638, 6.425, 19.781], [6.644, 0.841, 10.987], [4.005, 4.92, 12.333], [10.301, 9.396, 19.079], [2.742, 7.235, 15.67]]}, "run_times": ["melt and quench of 2 cells with the learned potential PET-MAD, 64 runs (161 atoms): 2,412 to 5,776 s each on 4 vCPUs (AMD EPYC, Intel Xeon).", "r²SCAN relaxation, 127 runs (161 atoms): 145 to 1,361 s each on 16 vCPUs (AMD EPYC, Intel Xeon).", "HSE06 single point, 4 runs (161 atoms): 415 to 1,049 s each on 16 vCPUs (AMD EPYC, Intel Xeon)."]}